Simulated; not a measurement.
{"formula": "SrLaMg4", "space_group": "F-43m", "property": "Bader charges", "method": {"name": "r²SCAN, with Bader's analysis of the density", "program": "our DFT code", "known_error": "In our tests on over 100 crystals, our DFT code's and VASP's mean charges of an element differed by 0.01 e in the median, and by about 0.3 e at most, in perchlorates, where our DFT code's match a calculation with all the electrons."}, "notes": ["A Bader charge is not an oxidation state: in a salt it's usually smaller, and in an alloy it also counts how the atoms share the space.", "Our own script averages the atoms' charges, and gives any maximum of the density on a bond between two like atoms of a non-metal or metalloid to those atoms.", "Electrons between the atoms, as in an electride, count as an atom's unless the density has a maximum there."], "values": {"mean_charges_e": {"Sr": 1.18, "La": 0.77, "Mg": -0.49}, "mean_basin_volumes_Å3": {"Sr": 23.1, "La": 34.4, "Mg": 30.2}}, "structure": {"cell": {"a": 8.936}, "sites": [["Sr", "4a", 0, 0, 0], ["La", "4c", 0.25, 0.25, 0.25], ["Mg", "16e", 0.6236, 0.6236, 0.6236]], "relaxed_in": "r²SCAN", "starting_structure": "a calculated one from the Alexandria database"}, "ground_state": {"method": "r²SCAN", "program": "our DFT code", "energy_above_hull_meV_per_atom": 17, "magnetic_order": "none"}, "run_times": {"this_property": ["Our DFT code, r²SCAN single point with Bader charges (6 atoms, 8×8×8 k-mesh): 12 s on 4 vCPUs (AMD EPYC)."]}}